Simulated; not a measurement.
{"formula": "MgB2C2", "space_group": "Pnnm", "property": "Seebeck coefficient against doping and temperature", "of": {"carriers": "holes"}, "method": {"name": "Boltzmann equation at a constant relaxation time, on r²SCAN's bands with spin–orbit coupling", "program": "The DFT code and BoltzTraP2 26.3.1", "known_error": "In our only tests with gaps over 1 eV in r²SCAN, on three oxides and TiCoSb, whose gaps reach 2.2 eV, it fell short of all 14 measured coefficients, typically by a third."}, "notes": ["BoltzTraP2 interpolated the bands from 593 k-points that symmetry leaves distinct, and misses further points near the edges by about 4 meV.", "Each mass is that of one parabolic band with as many holes and the same conductivity or Seebeck coefficient.", "The values without an axis are for grains of all orientations side by side.", "While one sign of carrier conducts, the coefficient depends on how the relaxation time changes with energy, and not on its length. The second set of values has scattering in proportion to the density of states, which in doped crystals missed measurements by more, nearly always falling short, and sometimes had the wrong sign.", "Doping only moves the Fermi level in the static crystal's bands, which is crude at 10²¹ per cm³. Phonon drag and polarons are left out, and whether the crystal can be so doped or so heated isn't calculated.", "The remaining notes are on the crystal's structure and ground state.", "The gap in r²SCAN is typically 20 to 30% too narrow, by our tests."], "caution": "Some of these results are doubtful; see the notes after them.", "structure": {"cell": {"a": 4.616, "b": 7.204, "c": 2.766}, "sites": [["Mg", "2a", 0, 0, 0], ["B", "4g", 0.3819, 0.23, 0], ["C", "4g", 0.2869, 0.7205, 0]], "relaxed_in": "r²SCAN", "starting_structure": "a calculated one from the Materials Project"}, "values": {"net_doping_per_cm3": [1e+18, 1e+19, 1e+20, 1e+21], "seebeck_coefficient_microvolt_per_K": {"300 K": [489, 294, 126, 59], "600 K": [601, 404, 222, 111], "900 K": [684, 487, 298, 154]}, "seebeck_coefficient_with_scattering_by_density_of_states_microvolt_per_K": {"300 K": [429, 237, 79, 11], "600 K": [526, 330, 149, 41], "900 K": [589, 392, 203, 73]}, "seebeck_coefficient_by_axis_microvolt_per_K": {"a": {"300 K": [488, 294, 127, 63], "600 K": [606, 410, 228, 115], "900 K": [693, 496, 306, 158]}, "b": {"300 K": [489, 294, 123, 18], "600 K": [584, 386, 198, 55], "900 K": [639, 441, 248, 90]}, "c": {"300 K": [489, 294, 126, 63], "600 K": [601, 404, 222, 117], "900 K": [687, 490, 301, 158]}}, "conductivity_over_relaxation_time_1e18_per_ohm_m_s": {"300 K": [0.032, 0.32, 3.0, 28], "600 K": [0.03, 0.3, 2.9, 29], "900 K": [0.029, 0.29, 2.9, 29]}, "conductivity_over_relaxation_time_by_axis_1e18_per_ohm_m_s": {"a": {"300 K": [0.041, 0.4, 3.8, 41], "600 K": [0.038, 0.38, 3.8, 41], "900 K": [0.039, 0.39, 3.9, 42]}, "b": {"300 K": [0.012, 0.12, 1.2, 7.5], "600 K": [0.011, 0.11, 1.0, 6.8], "900 K": [0.0093, 0.093, 0.89, 6.1]}, "c": {"300 K": [0.043, 0.42, 4.0, 37], "600 K": [0.04, 0.4, 3.9, 39], "900 K": [0.039, 0.39, 3.9, 40]}}, "undoped_seebeck_coefficient_microvolt_per_K": {"900 K": -203}, "undoped_seebeck_coefficient_with_scattering_by_density_of_states_microvolt_per_K": {"900 K": 220}, "undoped_seebeck_coefficient_by_axis_microvolt_per_K": {"a": {"900 K": -258}, "b": {"900 K": -446}, "c": {"900 K": -46}}, "undoped_conductivity_over_relaxation_time_1e18_per_ohm_m_s": {"900 K": 0.00061}, "undoped_conductivity_over_relaxation_time_by_axis_1e18_per_ohm_m_s": {"a": {"900 K": 0.00088}, "b": {"900 K": 0.00025}, "c": {"900 K": 0.00069}}, "undoped_carriers_of_each_sign_per_cm3": {"900 K": 8800000000000000.0}, "fermi_level_below_the_valence_band_top_eV": {"300 K": [-0.08, -0.02, 0.07, 0.29], "600 K": [-0.22, -0.1, 0.04, 0.27], "900 K": [-0.39, -0.21, -0.02, 0.25]}, "conductivity_mass_in_electron_masses": {"300 K": [0.88, 0.89, 0.94, 0.99], "600 K": [0.95, 0.95, 0.97, 0.97], "900 K": [0.97, 0.97, 0.97, 0.96]}, "seebeck_mass_in_electron_masses": {"300 K": [0.96, 0.97, 1.0, 2.0], "600 K": [1.2, 1.2, 1.2, 2.0], "900 K": [1.5, 1.5, 1.6, 2.1]}, "highest_power_factor_over_relaxation_time_1e10_W_per_m_K2_s": {"300 K": 9.9, "600 K": 36, "900 K": 69}, "doping_at_that_power_factor_per_cm3": {"300 K": 1e+21, "600 K": 1e+21, "900 K": 1e+21}, "seebeck_coefficient_at_that_power_factor_microvolt_per_K": {"300 K": 59, "600 K": 111, "900 K": 154}, "with_a_coefficient_of_at_least_100_microvolt_per_K": {"highest_power_factor_over_relaxation_time_1e10_W_per_m_K2_s": {"300 K": 4.8}, "doping_at_that_power_factor_per_cm3": {"300 K": 2e+20}, "seebeck_coefficient_at_that_power_factor_microvolt_per_K": {"300 K": 100}}, "gap_of_these_bands_eV": 1.58}, "ground_state": {"method": "r²SCAN", "program": "dft", "energy_above_hull_meV_per_atom": 0, "magnetic_order": "none"}, "notes_on_the_results": {"notes": ["The bands have a gap of 1.58 eV, against a gap of 1.58 eV without spin–orbit coupling.", "Within 0.3 eV of their top, the valence bands have maxima at Γ (one valley) and at Γ (one valley, 0.28 eV lower).", "The undoped values hang on the gap, and the coefficient above all on the assumption that electrons and holes have the same relaxation time. At 900 K the two sets disagree even in its sign, so the bands alone don't settle it. At 900 K they hold only for a perfect crystal, since a real one's defects can outnumber so few carriers. At 900 K the coefficient can be tens of μV/K off, since the sums count no state over 18 kT from the Fermi level. At 300 and 600 K the gap is too wide for the sums to give them.", "The highest power factor is sought among the dopings of 10¹⁷ to 10²¹ per cm³ that give the coefficient the carriers' own sign, and leave the Fermi level within 0.5 eV of the gap. At 300, 600 and 900 K it is still rising at one of those limits. At 300 K its coefficient is under 100 μV/K in size, so the carriers' own conduction of heat would leave a poor thermoelectric."]}, "run_times": {"this_property": ["r²SCAN+SOC single point with band energies, 3 runs (10 atoms, 96 k-points): from 8 s (bands at 84 k-points) to 15 s (bands at 254 k-points) on 16 vCPUs (AMD EPYC), summing to 38 s.", "r²SCAN+SOC single point with band energies (10 atoms, 96 k-points, bands at 6 k-points): 10 s on 4 vCPUs (AMD EPYC).", "BoltzTraP2, band interpolation and Boltzmann transport (10 atoms, 8 bands, 593 irreducible k-points): 30 s on 4 vCPUs (Intel Xeon).", "BoltzTraP2, band interpolation and search for valleys (10 atoms, 8 bands, 593 irreducible k-points): 31 s on 4 vCPUs (Intel Xeon).", "Together these used 15 vCPU-minutes."]}}